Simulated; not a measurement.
{"formula": "InAl7N8", "space_group": "Cm", "property": "a dopant's or impurity's charge states, levels and formation energy", "of": {"defect": "Mn on In's site"}, "series": ["Guests on In's site in InAl7N8 (Cm)", "Mn on In's site in different crystals"], "results": {"r²SCAN": {"method": {"name": "r²SCAN supercell at one k-point, searched from several starting structures in PBEsol, corrected for its size, and set against HSE06's band edges, with the energies of the states that are stable or nearly so from a larger supercell of 128 atoms", "program": "VASP 6.6.1 for the supercells and the alignment of the band edges, and our DFT code for the host's permittivities, gap in HSE06 and competing phases, with our own scripts for the search, the relaxations and the size correction", "known_error": "As it's run here, against 45 measured levels of 3d metals on a site (19 in Si or Ge), this method was 0.21 eV off on average, or 17% of the gap (101% at worst), and mostly too high, where guessing mid-gap is 24% off. Any that it didn't find in the gap (8) count as at its edge. That missed our pass mark, since it often mistook the change from one guest to another. As it's run here, 30 levels of 3d metals were 0.19 eV from measured ones on average, or 22% of their mean depth, and mostly too high. Any that it didn't find in the gap (1) count as at its edge. The tests of the method as it's run here weren't blind: the calculation, and our rules for which values count, were refined after results on those cases had been seen, though nothing was fitted to them. With earlier builds and no larger supercell, a blind test passed our mark on 28 levels of Ti to Cu, nearly all in tetrahedral semiconductors, whose depths were 0.18 eV from measured ones on average (21% of the mean depth), though both in gaps of over 3.5 eV were 0.8 eV too high. Formation energies were checked only for 8 interstitial 3d metals in Si, and were 0.43 eV (16%) from measured ones on average, and mostly too low.", "formation_energies": "They are VASP's, all shifted by under 0.01 eV, which is our DFT code's difference from it on single points at a charge of 0, each with its own elements. That is because VASP's PAW files here are lighter."}, "values": {"host_band_gap_in_HSE06_eV": 4.53, "stable_charges": [2, 1, 0, -1], "transition_levels": [{"charges": "+2/+1", "above_valence_band_eV": 1.22, "below_conduction_band_eV": 3.31}, {"charges": "+1/0", "above_valence_band_eV": 1.83, "below_conduction_band_eV": 2.7}, {"charges": "0/-1", "above_valence_band_eV": 2.6, "below_conduction_band_eV": 1.93}], "formation_energy_with_fermi_level_at_valence_band_top_eV": {"+2": -2.41, "+1": -1.19, "0": 0.65, "-1": 3.25}, "formation_energy_with_fermi_level_in_mid_gap_eV": 0.65, "growth_for_these_energies": {"chemical_potentials_from_elements_at_0_K_eV": {"Mn": -1.12, "In": 0.0}, "in_equilibrium_with": ["the phases into which the crystal would decompose, in its place", "elemental In", "solid InN from the Materials Project", "solid MnN from the Materials Project"]}, "unpaired_electrons": {"+2": 2, "+1": 3, "0": 4, "-1": 5}, "capture_of_a_carrier": {"charge_before": -1, "captures": "hole", "zero_phonon_line_eV": 2.6, "relaxation_energy_eV": 0.69, "mean_phonon_energy_meV": 75, "huang_rhys_factor": 9.3, "classical_barrier_to_nonradiative_capture_eV": 1.32, "emission_peak_if_radiative_eV": 1.91, "emission_width_at_300_K_eV": 0.57}}, "bader_charges": {"method": "Bader's partition of r²SCAN's density in our DFT code, on VASP's structures and spins, in units of e. They are usually much smaller than formal charges.", "by_the_cell's_charge": {"+2": {"guest": 1.68, "atom_that_it_replaces": 1.54, "nearest_neighbours": [{"element": "N", "count": 4, "mean_charge": -1.93, "in_the_perfect_crystal": -2.27}]}, "+1": {"guest": 1.62, "atom_that_it_replaces": 1.54, "nearest_neighbours": [{"element": "N", "count": 4, "mean_charge": -2.1, "in_the_perfect_crystal": -2.27}]}, "0": {"guest": 1.49, "atom_that_it_replaces": 1.54, "nearest_neighbours": [{"element": "N", "count": 4, "mean_charge": -2.25, "in_the_perfect_crystal": -2.27}]}, "−1": {"guest": 1.27, "atom_that_it_replaces": 1.54, "nearest_neighbours": [{"element": "N", "count": 4, "mean_charge": -2.38, "in_the_perfect_crystal": -2.27}]}}}, "second_code": {"method": "Our DFT code repeated the stable states in r²SCAN as single points on VASP's structures and spins, with its own PAW files and its own energies of the elements. It then searched each for a lower electronic state, with the spin free and the atoms held. The structures, the band edges, any change in a larger supercell and any hydrogen-like estimate are taken from the first calculation, so those aren't checked.", "levels_above_valence_band": {"(+2/+1)": {"VASP_eV": 1.22, "dft_eV": 1.27, "difference_as_percent_of_the_gap": 1.1}, "(+1/0)": {"VASP_eV": 1.83, "dft_eV": 1.88, "difference_as_percent_of_the_gap": 0.9}, "(0/−1)": {"VASP_eV": 2.6, "dft_eV": 2.64, "difference_as_percent_of_the_gap": 0.8}}, "formation_energy_from_the_elements_in_mid_gap": {"VASP_eV": -0.47, "dft_eV": -0.48, "difference_as_percent": -0.8}, "search_by_charge": {"+2": "It found no state more than 0.05 eV lower.", "+1": "It found no state more than 0.05 eV lower.", "0": "It found no state more than 0.05 eV lower.", "−1": "It found no state more than 0.05 eV lower."}}}, "HSE06": {"method": {"name": "HSE06 supercell at one k-point, with the atoms relaxed from where r²SCAN left them after a search in PBEsol, and also from where the other hybrid did, and corrected for its size, with r²SCAN's changes of energy in a larger supercell of 128 atoms", "program": "Our DFT code, after the semilocal runs in VASP 6.6.1, with our own scripts for the search, the relaxations and the size correction", "known_error": "As it's run here, against 45 measured levels of 3d metals on a site (19 in Si or Ge), this method was 0.18 eV off on average, or 16% of the gap (101% at worst), where guessing mid-gap is 24% off. Any that it didn't find in the gap (7) count as at its edge. That missed our pass mark, since it often mistook the change from one guest to another. As it's run here, 30 levels of 3d metals were 0.18 eV from measured ones on average, or 21% of their mean depth. Any that it didn't find in the gap (5) count as at its edge. The tests of the method as it's run here weren't blind: the calculation, and our rules for which values count, were refined after results on those cases had been seen, though nothing was fitted to them."}, "values": {"host_band_gap_eV": 4.54, "stable_charges": [2, 1, 0, -1], "transition_levels": [{"charges": "+2/+1", "above_valence_band_eV": 0.74, "below_conduction_band_eV": 3.8}, {"charges": "+1/0", "above_valence_band_eV": 1.33, "below_conduction_band_eV": 3.21}, {"charges": "0/-1", "above_valence_band_eV": 2.21, "below_conduction_band_eV": 2.33}], "capture_of_a_carrier": {"charge_before": 0, "captures": "electron", "zero_phonon_line_eV": 2.33, "relaxation_energy_eV": 0.8, "mean_phonon_energy_meV": 85, "huang_rhys_factor": 9.3, "classical_barrier_to_nonradiative_capture_eV": 0.74, "emission_peak_if_radiative_eV": 1.54, "emission_width_at_300_K_eV": 0.64}}}, "DD-RSH-CAM": {"method": {"name": "DD-RSH-CAM supercell at one k-point, with the atoms relaxed from where r²SCAN left them after a search in PBEsol, and corrected for its size, with r²SCAN's changes of energy in a larger supercell of 128 atoms", "program": "Our DFT code, after the semilocal runs in VASP 6.6.1, with our own scripts for the search, the relaxations and the size correction", "known_error": "As it's run here, against 42 measured levels of 3d metals on a site (19 in Si or Ge), this method was 0.23 eV off on average, or 19% of the gap (89% at worst), where guessing mid-gap is 24% off. Any that it didn't find in the gap (7) count as at its edge. That missed our pass mark, since it often mistook the change from one guest to another. It gave no value for 3 more. As it's run here, 27 levels of 3d metals were 0.44 eV from measured ones on average, or 51% of their mean depth. We count that as a miss. Any that it didn't find in the gap (7) count as at its edge. It gave no value for 3 more, which may be the harder ones. The tests of the method as it's run here weren't blind: the calculation, and our rules for which values count, were refined after results on those cases had been seen, though nothing was fitted to them."}, "values": {"host_band_gap_eV": 5.22, "stable_charges": null, "transition_levels": [{"charges": "+2/+1", "above_valence_band_eV": null, "below_conduction_band_eV": null}, {"charges": "+1/0", "above_valence_band_eV": null, "below_conduction_band_eV": null}, {"charges": "0/-1", "above_valence_band_eV": null, "below_conduction_band_eV": null}]}}}, "agreement": "The functionals r²SCAN and HSE06 agree that this defect can turn positive (a donor level) or negative (an acceptor level), and that it is stable at a charge of +2, +1, 0 and −1. A level counts here however deep it is, and needn't dope the crystal. The defect has no settled list of charges in DD-RSH-CAM. Of the levels that can be compared, (+2/+1) differs most: r²SCAN and HSE06 put it 27% and 16% of the way up their gaps, and differ by 11% of the gap. Levels that aren't settled in DD-RSH-CAM are left out of this comparison, and may differ more. These results aren't independent: the hybrids start from r²SCAN's structures and spins, or from each other's, and try no other charge, and r²SCAN takes HSE06's band edges.", "formation_energy_from_the_elements_in_mid_gap": {"about": "The guest comes from its element at 0 K, and any atom that it replaces returns to its own, so no compound limits their chemical potentials. The Fermi level is in the middle of HSE06's gap, and each method has its own lowest charge there. The elements have r²SCAN's structures and magnetic orders in each method, but for weak moments and moves worth under 0.05 eV, and any change that r²SCAN found in a larger supercell is added in each. Unless it's noted otherwise, the r²SCAN and rev-vdW-DF2 values are VASP's, shifted by our DFT code's difference from it on single points in r²SCAN. The HSE06 value comes from the same code and supercells as its levels, with no dispersion forces. The rev-vdW-DF2 value comes from single points in VASP on r²SCAN's structures and spins, at each charge within 0.5 eV of the lowest in r²SCAN. HSE06's and rev-vdW-DF2's formation energies haven't been checked against measurements. The charge in mid-gap is 0 in r²SCAN, −1 in HSE06, 0 in rev-vdW-DF2. HSE06's value rests on elemental Mn, and a hybrid is poorly suited to a magnetic metal.", "r²SCAN": {"program": "VASP, shifted towards our DFT code", "charge": 0, "energy_eV": -0.48}, "HSE06": {"program": "our DFT code", "charge": -1, "energy_eV": -0.83, "by_charge_with_fermi_level_at_valence_band_top_eV": {"+2": -2.84, "+1": -2.1, "0": -0.77, "−1": 1.44}}, "rev-vdW-DF2": {"program": "VASP, shifted towards our DFT code", "charge": 0, "energy_eV": -0.25}, "agreement": {"on_the_sign": "they agree", "spread_eV": 0.58, "spread_as_percent_of_the_mean_size": 112}}, "explaining_quantities": {"about": "These are for the first supercell, and the charges that came out stable, except those whose energy is only an estimate. Each functional relaxes from the last one's structure, and stops once it's predicted to gain under 8 meV more (16 in r²SCAN, after its first step), so distances may be a few hundredths of an Å off its own minimum, or still the last one's. One k-point can split bonds that should be equal, by as much as 6% for a soft centre in a narrow gap, and so a splitting of that size doesn't show a real distortion. A guest's move off its site may be false too. Orbitals are Kohn–Sham ones at the supercell's one k-point, which misses the band edges, and count from that functional's own valence-band top with no correction for the cell's charge, so they aren't transition levels. The nearest atoms needn't all be bonded.", "host_band_edges_on_r²SCAN's_structure_with_the_mean_potentials_aligned": {"r²SCAN": {"valence_band_top_eV": 0.0, "conduction_band_bottom_eV": 3.81}, "HSE06": {"valence_band_top_eV": -0.63, "conduction_band_bottom_eV": 3.9}}, "host_static_permittivity_in_r²SCAN_principal_values": [8.3, 8.3, 9.5], "r²SCAN": {"moments_and_shares": "within VASP's atomic spheres", "nearest_atoms_of_the_replaced_atom_Å": {"N": [2.08, 2.08, 2.09, 2.11]}, "by_charge": {"+2": {"nearest_atoms_Å": {"N": [1.81, 1.81, 1.82, 1.83]}, "guest_off_its_site_Å": 0.03, "largest_move_of_a_host_atom_Å": 0.31, "the_cell's_moment_μB": 2, "moment_on_the_guest_μB": 1.98, "highest_filled_orbital": {"eV": -0.2, "percent_on_the_guest": 7}, "lowest_empty_orbital": {"eV": 1.54, "percent_on_the_guest": 61}}, "+1": {"nearest_atoms_Å": {"N": [1.88, 1.88, 1.89, 1.92]}, "guest_off_its_site_Å": 0.04, "largest_move_of_a_host_atom_Å": 0.26, "the_cell's_moment_μB": 3, "moment_on_the_guest_μB": 2.81, "highest_filled_orbital": {"eV": 1.0, "percent_on_the_guest": 55}, "lowest_empty_orbital": {"eV": 1.69, "percent_on_the_guest": 61}}, "0": {"nearest_atoms_Å": {"N": [1.94, 1.97, 1.98, 1.99]}, "guest_off_its_site_Å": 0.02, "largest_move_of_a_host_atom_Å": 0.16, "the_cell's_moment_μB": 4, "moment_on_the_guest_μB": 3.58, "highest_filled_orbital": {"eV": 1.4, "percent_on_the_guest": 57}, "lowest_empty_orbital": {"eV": 1.83, "percent_on_the_guest": 62}}, "-1": {"nearest_atoms_Å": {"N": [2.05, 2.05, 2.06, 2.07]}, "guest_off_its_site_Å": 0.02, "largest_move_of_a_host_atom_Å": 0.04, "the_cell's_moment_μB": 5, "moment_on_the_guest_μB": 4.25, "highest_filled_orbital": {"eV": 1.82, "percent_on_the_guest": 66}, "lowest_empty_orbital": {"eV": 4.84, "percent_on_the_guest": 8}}}}, "HSE06": {"moments_and_shares": "Hirshfeld's and Voronoi's, in our DFT code", "nearest_atoms_of_the_replaced_atom_Å": {"N": [2.08, 2.08, 2.08, 2.11]}, "by_charge": {"+2": {"nearest_atoms_Å": {"N": [1.79, 1.79, 1.79, 1.81]}, "guest_off_its_site_Å": 0.03, "largest_move_of_a_host_atom_Å": 0.32, "the_cell's_moment_μB": 2, "moment_on_the_guest_μB": 2.06, "highest_filled_orbital": {"eV": -0.23, "percent_on_the_guest": 1}, "lowest_empty_orbital": {"eV": 2.41, "percent_on_the_guest": 44}}, "+1": {"nearest_atoms_Å": {"N": [1.86, 1.86, 1.88, 1.91]}, "guest_off_its_site_Å": 0.04, "largest_move_of_a_host_atom_Å": 0.27, "the_cell's_moment_μB": 3, "moment_on_the_guest_μB": 2.9, "highest_filled_orbital": {"eV": 0.52, "percent_on_the_guest": 30}, "lowest_empty_orbital": {"eV": 2.52, "percent_on_the_guest": 45}}, "0": {"nearest_atoms_Å": {"N": [1.92, 1.96, 1.97, 1.98]}, "guest_off_its_site_Å": 0.03, "largest_move_of_a_host_atom_Å": 0.17, "the_cell's_moment_μB": 4, "moment_on_the_guest_μB": 3.6, "highest_filled_orbital": {"eV": 0.91, "percent_on_the_guest": 32}, "lowest_empty_orbital": {"eV": 2.78, "percent_on_the_guest": 51}}, "-1": {"nearest_atoms_Å": {"N": [2.04, 2.04, 2.05, 2.07]}, "guest_off_its_site_Å": 0.01, "largest_move_of_a_host_atom_Å": 0.05, "the_cell's_moment_μB": 5, "moment_on_the_guest_μB": 4.33, "highest_filled_orbital": {"eV": 1.39, "percent_on_the_guest": 41}, "lowest_empty_orbital": {"eV": 5.62, "percent_on_the_guest": 1}}}}, "DD-RSH-CAM": {"moments_and_shares": "Hirshfeld's and Voronoi's, in our DFT code", "nearest_atoms_of_the_replaced_atom_Å": {"N": [2.08, 2.08, 2.08, 2.11]}, "by_charge": {"+4": {"is_settled": false, "nearest_atoms_Å": {"N": [1.86, 1.86, 1.87, 1.88]}, "guest_off_its_site_Å": 0.03, "largest_move_of_a_host_atom_Å": 0.25, "the_cell's_moment_μB": 0, "moment_on_the_guest_μB": 3.27, "highest_filled_orbital": {"eV": -0.07, "percent_on_the_guest": 0}, "lowest_empty_orbital": {"eV": 1.98, "percent_on_the_guest": 0}}, "+2": {"is_settled": false, "nearest_atoms_Å": {"N": [1.87, 1.87, 1.87, 1.89]}, "guest_off_its_site_Å": 0.02, "largest_move_of_a_host_atom_Å": 0.24, "the_cell's_moment_μB": 2, "moment_on_the_guest_μB": 3.33, "highest_filled_orbital": {"eV": -0.24, "percent_on_the_guest": 0}, "lowest_empty_orbital": {"eV": 2.53, "percent_on_the_guest": 27}}, "+1": {"is_settled": false, "nearest_atoms_Å": {"N": [1.9, 1.9, 1.94, 1.96]}, "guest_off_its_site_Å": 0.04, "largest_move_of_a_host_atom_Å": 0.22, "the_cell's_moment_μB": 3, "moment_on_the_guest_μB": 3.6, "highest_filled_orbital": {"eV": 0.16, "percent_on_the_guest": 15}, "lowest_empty_orbital": {"eV": 2.89, "percent_on_the_guest": 32}}, "0": {"is_settled": false, "nearest_atoms_Å": {"N": [1.91, 1.97, 2.01, 2.01]}, "guest_off_its_site_Å": 0.03, "largest_move_of_a_host_atom_Å": 0.16, "the_cell's_moment_μB": 4, "moment_on_the_guest_μB": 3.83, "highest_filled_orbital": {"eV": 0.51, "percent_on_the_guest": 17}, "lowest_empty_orbital": {"eV": 3.56, "percent_on_the_guest": 48}}, "-1": {"is_settled": false, "nearest_atoms_Å": {"N": [2.06, 2.06, 2.07, 2.09]}, "guest_off_its_site_Å": 0.0, "largest_move_of_a_host_atom_Å": 0.04, "the_cell's_moment_μB": 5, "moment_on_the_guest_μB": 4.49, "highest_filled_orbital": {"eV": 0.97, "percent_on_the_guest": 26}, "lowest_empty_orbital": {"eV": 6.4, "percent_on_the_guest": 1}}}}}, "structure": {"host": {"relaxed_in": "r²SCAN", "relaxed_by": "our DFT code", "cell": {"a": 10.17, "b": 6.315, "c": 7.464, "beta": 132.77}, "sites": [["In", "2a", 0, 0, 0], ["Al", "2a", 0.0872, 0, 0.6678], ["Al", "2a", 0.5008, 0, 0.0076], ["Al", "2a", 0.5767, 0, 0.6676], ["Al", "4b", 0.2497, 0.2528, 0.5039], ["Al", "4b", 0.3373, 0.2498, 0.1753], ["N", "2a", 0.2086, 0, 0.0022], ["N", "2a", 0.277, 0, 0.6695], ["N", "2a", 0.6919, 0, 0.0059], ["N", "2a", 0.7506, 0, 0.6437], ["N", "4b", 0.0273, 0.2674, 0.1858], ["N", "4b", 0.439, 0.2528, 0.5054]], "starting_structure": "an ordered model of a disordered alloy, made by putting other elements into a structure from the Materials Project or the Crystallography Open Database and relaxing it with the learned potential PET-OMat"}, "defect_in_r²SCAN": {"supercell_vectors_Å": [[-5.07, 6.315, 5.478], [5.07, 6.315, -5.478], [-5.1, 6.315, -5.481]], "the_16_nearest_atoms_from_the_guest_by_charge_Å": {"+2": [["N", -0.56, 1.48, 0.87], ["N", -0.56, -1.48, 0.87], ["N", -0.61, 0.0, -1.71], ["N", 1.83, 0.0, 0.0], ["Al", 2.5, 1.62, 0.96], ["Al", 2.5, -1.62, 0.96], ["Al", -2.57, -1.55, 0.92], ["Al", -2.57, 1.54, 0.92], ["Al", 0.02, 1.61, -2.7], ["Al", 0.02, -1.61, -2.7], ["Al", 2.54, 0.0, -1.88], ["Al", 0.02, 3.17, -0.03], ["Al", 0.02, -3.17, -0.03], ["Al", 0.03, 1.55, 2.77], ["Al", 0.03, -1.55, 2.77], ["Al", -2.63, 0.0, -1.8]], "+1": [["N", -0.55, 1.51, 0.97], ["N", -0.55, -1.51, 0.97], ["N", 1.89, 0.0, 0.02], ["N", -0.61, 0.0, -1.82], ["Al", -2.51, 1.54, 0.95], ["Al", -2.51, -1.54, 0.96], ["Al", 0.03, -1.57, -2.7], ["Al", 0.03, 1.58, -2.7], ["Al", 2.54, 0.0, -1.83], ["Al", -2.57, 0.0, -1.79], ["Al", 2.52, 1.59, 0.98], ["Al", 2.52, -1.59, 0.98], ["Al", 0.03, -3.14, 0.02], ["Al", 0.03, 3.14, 0.02], ["N", -3.15, 0.0, 0.03], ["Al", 0.04, 1.56, 2.79]], "0": [["N", -0.58, 1.56, 0.99], ["N", 1.97, 0.03, -0.01], ["N", -0.67, -0.05, -1.87], ["N", -0.65, -1.61, 0.96], ["Al", -2.51, 1.52, 0.95], ["Al", 2.49, -1.58, 0.95], ["Al", -0.02, 1.53, -2.69], ["Al", 2.51, 1.57, 0.95], ["Al", -0.01, 3.11, 0.02], ["Al", 2.53, -0.01, -1.83], ["Al", -2.54, -1.58, 0.94], ["Al", -0.02, -1.59, -2.7], ["Al", -0.04, -3.15, 0.02], ["Al", -2.59, -0.03, -1.8], ["Al", -0.02, -1.59, 2.74], ["Al", 0.0, 1.55, 2.77]], "-1": [["N", -0.67, 1.66, 1.0], ["N", -0.67, -1.66, 1.0], ["N", -0.75, 0.0, -1.92], ["N", 2.07, 0.0, 0.02], ["Al", 2.49, 1.56, 0.95], ["Al", 2.49, -1.56, 0.95], ["Al", 2.52, 0.0, -1.79], ["Al", -0.06, -1.54, -2.68], ["Al", -0.06, 1.54, -2.68], ["Al", -2.54, -1.56, 0.95], ["Al", -2.54, 1.56, 0.95], ["Al", -0.06, -3.13, 0.05], ["Al", -0.06, 3.13, 0.05], ["Al", -0.04, 1.58, 2.74], ["Al", -0.04, -1.58, 2.74], ["Al", -2.62, 0.0, -1.8]]}}}, "notes": {"on all the methods": ["Charges from +4 to −2 were calculated, in a supercell of 64 atoms whose images lie 9.8 Å apart. There, at one mean-value k-point, away from Γ, VASP relaxed 64 defect structures with PBEsol, and then, with r²SCAN, the best at each charge that the defect held. A relaxation stops, often at its first step in the second functional, once it is predicted to gain under 4 meV more in the first or 8 meV in the second (16 after its first step), and that gain is counted. One that runs out of steps may have up to 50 meV left. The size correction (after Kumagai and Oba) uses a static permittivity of 8.3 to 9.5 by axis. Of the structures in PBEsol, 16 began from random distortions, at charges of +2, +1, 0 and −1. Where PBEsol left other forms near the best there, the lowest few were relaxed in r²SCAN too. Last, two in PBEsol began from the best structure of a nearby charge. That stage found no clearly lower state that is counted.", "Only the nearest neighbours are listed, so longer bonds may be left out.", "Every value leaves out spin–orbit coupling, which in r²SCAN hardly changes the host's gap.", "The host was relaxed with its symmetry kept. On a coarser k-mesh that both codes took, VASP's gap with the supercell's PAW files differs from our DFT code's in HSE06 by −0.011 eV (−0.2%), and in DD-RSH-CAM by −0.041 eV (−0.8%). The conduction-band bottom is set by our DFT code's gap, so depths below it from VASP's cells would change by as much against VASP's own.", "DD-RSH-CAM's share of exact exchange comes from the electronic permittivity in r²SCAN, and wasn't made self-consistent. Fitted to the screening in the random-phase approximation on r²SCAN's bands, its inverse range is 1.43 Å⁻¹.", "The search can still miss a lower structure. In 91 settled defects of a random sample, twelve further random starting structures at each charge that they held lowered the least energy at some Fermi level by over 0.1 eV in 11, in r²SCAN's first supercell. The median of those falls was 0.4 eV (17% of the gap), and the largest 1.9 eV. Counting unstable charges too, 27 of 424 states fell by over 0.1 eV. This record's values include no such further random structures.", "To scale any error here, 0.1 eV is 2.2% of this crystal's gap in HSE06. The tests and other runs of ours that the methods' notes cite mostly used earlier builds of the programs."], "on r²SCAN": ["Aligned by the mean electrostatic potential, HSE06's valence-band top lies 0.63 eV below r²SCAN's, and its conduction-band bottom 0.09 eV above r²SCAN's, whose gap is 3.81 eV with the supercell's settings. Unless it is said below, a deep level stays put while those edges move, so its depth changes by that edge's shift.", "With r²SCAN, VASP also relaxed the states that are stable or nearly so in a larger supercell, of 128 atoms whose images lie 12.0 Å apart, and corrected them likewise. That changed their energies by +0.09 eV at +2, +0.10 eV at +1, +0.01 eV at 0 and −0.01 eV at −1. The results include those changes, while the structures and the relaxation that follows a capture are the first cell's. Any other charge takes the change of the nearest one that was repeated. Counting from the valence-band top, the first cell alone gave (+2/+1) at 1.21 eV; (+1/0) at 1.92 eV; (0/−1) at 2.62 eV.", "At a charge of +2, with two unpaired electrons and 91% of the atoms' spin on one Mn, it has 4 N at 1.82 Å, where In had 4 N at 2.08 to 2.11 Å. At a charge of +1, with three unpaired electrons and 92% of the atoms' spin on one Mn, it has 4 N at 1.88 to 1.92 Å, where In had 4 N at 2.08 to 2.11 Å. At a charge of 0, with four unpaired electrons and 95% of the atoms' spin on one Mn, it has 4 N at 1.94 to 1.99 Å, where In had 4 N at 2.08 to 2.11 Å. At a charge of −1, with five unpaired electrons and 95% of the atoms' spin on one Mn, it has 4 N at 2.06 Å, where In had 4 N at 2.08 to 2.11 Å.", "By these energies the crystal can't form from N₂ at 1000 K and 1 bar (−1.03 eV for N), so, of the growths that its competing phases allow, the one that needs the least of that gas is taken, whether or not it is the best. These energies put the crystal 45 meV per atom above its competing phases of other formulas, so it is taken as level with them, which narrows the chemical potentials' range or fixes them.", "At a charge of −1 the defect can capture a hole from the valence-band top, which frees 2.60 eV. The atoms then move, by 1.0 amu^½ Å in mass-weighted distance, and give 0.69 eV to phonons, so the emission peaks at 1.91 eV. Of that relaxation, 0.23 eV is the correction for the cell's size, mostly for the ions' polarisation beyond it. The motion and its forces are only those within the cell. By the forces that set off that motion, the phonons' mean energy is 75 meV, and so the Huang–Rhys factor is 9.3. That makes the band 0.54 eV wide at half its height in the cold, and 0.57 eV at 300 K. The two states' parabolas cross 1.3 eV up, which is the classical barrier to capture without light. Any error in HSE06's gap passes into these energies. Stiff modes rule the phonons' mean energy, so the Huang–Rhys factor is a lower bound. This isn't the light of a transition within Mn's own d or f shells, which wasn't calculated. In our tests of an earlier version of this method in GaN, emission peaks were 0.15 to 0.9 eV too low, or 4 to 26% of its gap.", "Where Mn has a partly filled d or f shell, its levels are less sure, since r²SCAN misplaces such a shell.", "With the Fermi level at the valence-band top, the formation energy is 9.08 eV at a charge of −2. By these runs that charge is never stable, and in a larger cell the defect may not keep it.", "No formation energy is given at a charge of +4, where the spin that lay lowest in PBEsol had some of its charge in a band, so that the one that was kept may be an excited state.", "With the Fermi level less than 1.21 eV above the valence-band top, or less than 1.28 eV below the conduction-band bottom, its energy is below zero, so it would form until it had pushed the Fermi level back.", "HSE06 often makes so wide a gap too narrow, by a few tenths of an eV or, in the widest, by over 2 eV, so levels may lie further from one edge or both than is given, and one just inside the true gap may be missed. The edges' error also passes into the formation energies of charged states, and of those with a shallow or localised carrier.", "The chemical potentials rest on energies at 0 K in r²SCAN, by our DFT code, of the elements, the host and any competing phases, each relaxed within its symmetry and searched for lower magnetic states in small cells. Those phases were picked from lists of known and predicted crystals by earlier calculations and learned potentials' estimates, so one may have been missed. Unmeasured cells that seem to be only the host with a little of the guest weren't counted."], "on HSE06": ["Our DFT code then relaxed the perfect cell and eight of the defect's structures in HSE06, on the same lattice. The perfect cell's atoms moved by up to 0.01 Å, which gained 0.01 eV, and the defect's structures were given the same moves beforehand. The valence-band top and the gap of 4.54 eV are HSE06's by our DFT code for the crystal's own cell, whose atoms were relaxed likewise, but on a k-mesh and with its symmetry kept. That widened the gap by 0.01 eV.", "At each structure's end our DFT code searched for a lower electronic state, with the net spin free. The atoms were held in that search, so it can miss a state that is lower only once they have moved. For the states that count it found none more than 0.03 eV lower.", "At a charge of +4 the defect was also relaxed from the structure and spin that it has in DD-RSH-CAM, which gave no clearly lower state that it holds tightly.", "With r²SCAN, VASP also relaxed the states that are stable or nearly so in a larger supercell, of 128 atoms whose images lie 12.0 Å apart, and corrected them likewise. That changed their energies by +0.09 eV at +2, +0.10 eV at +1, +0.01 eV at 0 and −0.01 eV at −1. HSE06 wasn't run in that cell, and its energies at those charges are given the same changes. Any other charge takes the change of the nearest one that was repeated.", "As the Fermi level rises through the gap, the defect's charge goes from +2 to +1, then 0, then −1. (+2/+1) lies 0.74 eV above the valence-band top and 3.80 eV below the conduction-band bottom. (+1/0) lies 1.33 eV above the valence-band top and 3.21 eV below the conduction-band bottom. (0/−1) lies 2.21 eV above the valence-band top and 2.33 eV below the conduction-band bottom.", "Counting from the valence-band top, the study from r²SCAN's energies, in HSE06's gap of 4.53 eV on r²SCAN's structure, has (+2/+1) at 1.22 eV; (+1/0) at 1.83 eV; (0/−1) at 2.60 eV.", "At a charge of +2, with two unpaired electrons and 89% of the atoms' spin on one Mn, it has 4 N at 1.80 Å, where In had 4 N at 2.07 to 2.10 Å. At a charge of +1, with three unpaired electrons and 89% of the atoms' spin on one Mn, it has 4 N at 1.86 to 1.91 Å, where In had 4 N at 2.07 to 2.10 Å. At a charge of 0, with four unpaired electrons and 90% of the atoms' spin on one Mn, it has 4 N at 1.92 to 1.98 Å, where In had 4 N at 2.07 to 2.10 Å. At a charge of −1, with five unpaired electrons and 87% of the atoms' spin on one Mn, it has 4 N at 2.04 to 2.07 Å, where In had 4 N at 2.07 to 2.10 Å.", "The defect's own relaxation in HSE06 gained 0.10 eV at +4, 0.01 eV at +2, 0.01 eV at +1, 0.01 eV at 0, 0.01 eV at −1 and 0.01 eV at −2.", "At a charge of 0 the defect can capture an electron from the conduction-band bottom, which frees 2.33 eV. The atoms then move, by 1.0 amu^½ Å in mass-weighted distance, and give 0.80 eV to phonons, so the emission peaks at 1.54 eV. Of that relaxation, 0.24 eV is the correction for the cell's size, mostly for the ions' polarisation beyond it. The motion and its forces are only those within the cell. By the forces that set off that motion, the phonons' mean energy is 85 meV, and so the Huang–Rhys factor is 9.3. That makes the band 0.61 eV wide at half its height in the cold, and 0.64 eV at 300 K. The two states' parabolas cross 0.74 eV up, which is the classical barrier to capture without light. Any error in HSE06's gap passes into these energies. Stiff modes rule the phonons' mean energy, so the Huang–Rhys factor is a lower bound. This isn't the light of a transition within Mn's own d or f shells, which wasn't calculated. This hybrid's light, as it's calculated here, wasn't checked against measurement.", "Where Mn has a partly filled d or f shell, its levels are less sure, since its starting structures and spins come from semilocal functionals, and a hybrid too can misplace such a shell.", "These further numbers aren't settled. Another state at a charge of +4 isn't counted, since a carrier is held only weakly or loosely, and a distortion that wasn't calculated might trap it. If it is counted, then by HSE06's own states, at +4, +2, +1, 0, −1 and −2, the uncounted state at a charge of +4 misses being stable by 1.03 eV. The energy of so spread a hole depends on the cell. At its one k-point, the perfect crystal's highest filled level lies 0.10 eV below the valence-band top, and the hole gains up to 0.19 eV by exchange with itself.", "HSE06 often makes so wide a gap too narrow, by a few tenths of an eV or, in the widest, by over 2 eV, so levels may lie further from one edge or both than is given, and one just inside the true gap may be missed."], "on DD-RSH-CAM": ["Our DFT code then relaxed the perfect cell and seven of the defect's structures in DD-RSH-CAM, on the same lattice. The perfect cell's atoms moved by up to 0.01 Å, which gained 0.01 eV, and the defect's structures were given the same moves beforehand. The valence-band top and the gap of 5.22 eV are DD-RSH-CAM's by our DFT code for the crystal's own cell, whose atoms were relaxed likewise, but on a k-mesh and with its symmetry kept. That widened the gap by 0.01 eV. DD-RSH-CAM's share of exact exchange falls from 100% at short range to 22% at long range, which is the inverse of the crystal's electronic permittivity, and is half way between at 0.3 Å.", "At a charge of +4 the last holes include some on the host's atoms, up to 6.2 Å from the guest. Where we could compare them in other crystals, most such distant holes were hardly deeper, if at all, than one that is trapped in the perfect crystal. So that charge isn't counted. Whether a charge more positive than +2 is stable isn't known.", "At each structure's end our DFT code searched for a lower electronic state, with the net spin free. The atoms were held in that search, so it can miss a state that is lower only once they have moved. At a charge of +4 the state that counts is that search's, with opposed moments and no net spin, and lies 3.06 eV below the state with no net spin from which the search began, which is part of its gain on relaxing.", "With r²SCAN, VASP also relaxed the states that are stable or nearly so in a larger supercell, of 128 atoms whose images lie 12.0 Å apart, and corrected them likewise. That changed their energies by +0.09 eV at +2, +0.10 eV at +1, +0.01 eV at 0 and −0.01 eV at −1. DD-RSH-CAM wasn't run in that cell, and its energies at those charges are given the same changes. Any other charge takes the change of the nearest one that was repeated.", "As the Fermi level rises through the gap, the defect's charge seems to go from +4 to +2, then +1, then 0, then −1. (+4/+2) isn't settled: at a charge of +3, no state was found that holds its electron, but with a calculated band mass of 0.3 free-electron masses that would be bound too tightly for a hydrogen-like model. Whatever that state's energy, the charges +4 and +2 cross 0.03 eV above the valence-band top and 5.19 eV below the conduction-band bottom. The charge of +2 may not be stable at all, since the state at a charge of +3 may lie lower. (+2/+1) isn't settled, and came out 0.62 eV above the valence-band top and 4.60 eV below the conduction-band bottom. (+1/0) isn't settled, and came out 1.29 eV above the valence-band top and 3.92 eV below the conduction-band bottom. (0/−1) isn't settled, and came out 2.27 eV above the valence-band top and 2.95 eV below the conduction-band bottom.", "Counting from the valence-band top, the study from r²SCAN's energies, in HSE06's gap of 4.5 eV, has (+2/+1) at 1.22 eV; (+1/0) at 1.83 eV; (0/−1) at 2.60 eV. That puts (+2/+1) 3.31 eV, (+1/0) 2.70 eV and (0/−1) 1.93 eV below HSE06's conduction-band bottom.", "At a charge of +4, it has 4 N at 1.87 Å, where In had 4 N at 2.07 to 2.11 Å. At a charge of +2, with two unpaired electrons and 71% of the atoms' spin on one Mn, it has 4 N at 1.88 Å, where In had 4 N at 2.07 to 2.11 Å. At a charge of +1, with three unpaired electrons and 81% of the atoms' spin on one Mn, it has 4 N at 1.90 to 1.96 Å, where In had 4 N at 2.07 to 2.11 Å. At a charge of 0, with four unpaired electrons and 90% of the atoms' spin on one Mn, it has 4 N at 1.91 to 2.01 Å, where In had 4 N at 2.07 to 2.11 Å. At a charge of −1, with five unpaired electrons and 90% of the atoms' spin on one Mn, it has 4 N at 2.06 to 2.09 Å, where In had 4 N at 2.07 to 2.11 Å.", "The defect's own relaxation in DD-RSH-CAM gained 3.34 eV at +4, 0.08 eV at +2, 0.05 eV at +1, 0.03 eV at 0, 0.02 eV at −1 and 0.05 eV at −2.", "The following capture's numbers are only for information, and aren't settled, since its level isn't. At a charge of 0 the defect can capture an electron from the conduction-band bottom, which frees 2.95 eV. The atoms then move, by 1.0 amu^½ Å in mass-weighted distance, and give 0.85 eV to phonons, so the emission peaks at 2.09 eV. Of that relaxation, 0.25 eV is the correction for the cell's size, mostly for the ions' polarisation beyond it. The motion and its forces are only those within the cell. By the forces that set off that motion, the phonons' mean energy is 88 meV, and so the Huang–Rhys factor is 9.7. That makes the band 0.65 eV wide at half its height in the cold, and 0.67 eV at 300 K. The two states' parabolas cross 1.3 eV up, which is the classical barrier to capture without light. Any error in DD-RSH-CAM's gap passes into these energies.", "Where Mn has a partly filled d or f shell, its levels are less sure, since its starting structures and spins come from semilocal functionals, and a hybrid too can misplace such a shell.", "The search can miss holes that are trapped on separate anions, and the hybrid was given a further start for them only where its notes say so, on one choice of atoms. So a state with several holes may lie lower than any here, by some tenths of an eV or more, which would move or add levels on the valence band's side."]}, "run_times": ["HSE06 single point, with a search for lower states, in our DFT code, 2 runs (64 atoms): 89 to 112 s each on 8 vCPUs (AMD EPYC).", "HSE06 relaxation, with a search for lower states, in our DFT code, 9 runs (64 atoms): 68 to 784 s each on 8 vCPUs (AMD EPYC, Intel Xeon).", "HSE06 band edges of the host in our DFT code (16 atoms): 20 s on 16 vCPUs (AMD EPYC).", "HSE06 relaxation of the host's own cell in our DFT code (16 atoms): 82 s on 8 vCPUs (Intel Xeon).", "HSE06 band edges of the host in our DFT code (16 atoms): 69 s on 8 vCPUs (Intel Xeon).", "DD-RSH-CAM single point, with a search for lower states, in our DFT code, 2 runs (64 atoms): 201 to 218 s each on 8 vCPUs (AMD EPYC).", "DD-RSH-CAM relaxation, with a search for lower states, in our DFT code, 9 runs (64 atoms): 85 to 1,134 s each on 8 vCPUs (AMD EPYC, Intel Xeon).", "DD-RSH-CAM band edges of the host in our DFT code (16 atoms): 29 s on 16 vCPUs (AMD EPYC).", "DD-RSH-CAM relaxation of the host's own cell in our DFT code (16 atoms): 123 s on 8 vCPUs (Intel Xeon).", "DD-RSH-CAM band edges of the host in our DFT code (16 atoms): 55 s on 8 vCPUs (Intel Xeon).", "HSE06 single point of a reference in our DFT code, 2 runs (1 to 29 atoms): 24 to 1,140 s each on 8 vCPUs (AMD EPYC).", "r²SCAN single point, with a search for lower states, in our DFT code, 5 runs (64 atoms): 17 to 146 s each on 8 vCPUs (AMD EPYC, Intel Xeon).", "r²SCAN single point of a reference in our DFT code, 2 runs (1 to 29 atoms): 5 to 81 s each on 8 vCPUs (AMD EPYC)."]}